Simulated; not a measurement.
{"formula": "Sr2Au4GaGe3", "space_group": "P-4m2", "property": "relaxed structure and formation energy", "method": {"name": "r²SCAN", "program": "our DFT code", "known_error": "On alloys and other crystals with few anions or none in our tests, it missed measured formation enthalpies by 0.05 eV per atom and volumes by 1.5% on average. Its competing phases and elements may have used any of our builds. Put on one zero, their energies agreed within 0.13 meV per atom in nine of ten, but about one magnetic run in fifty ended in another state."}, "notes": ["A learned potential took the relaxation's first steps, and DFT finished it. No distortion of lower symmetry was looked for, except any that an order of spins or orbitals brings, so the crystal may be unstable against one.", "The values with spin–orbit coupling rest on a further run, with no atom moved. All the others leave it out. In our tests on six compounds, our DFT code and VASP differed by 0.01 eV per atom on average in the coupling's effect on the formation energy.", "The hull is built from a list of measured and predicted phases of these elements, in the same method. Most of those were relaxed by a learned potential and then loosely by DFT, which in a few left the potential's cell as it was.", "In our tests the cohesive energies of 22 transition metals missed by 0.4 eV per atom on average, and a compound carries its elements' errors in proportion.", "The states at the Fermi level are averaged over about 0.1 eV.", "A label such as Au1 counts that element's sites, in the structure's order.", "The formation energy is relative to fcc Sr (ferromagnetic in r²SCAN, unlike the real metal; the moments lower that metal by about 8 meV per Sr atom), fcc Au, α-Ga and diamond Ge.", "Our list of phases has no other structure of this formula, so none was compared."], "structure": {"cell": {"a": 4.483, "c": 10.644}, "sites": [["Sr", "2g", 0, 0.5, 0.2456], ["Au", "1a", 0, 0, 0], ["Au", "1b", 0.5, 0.5, 0], ["Au", "2g", 0, 0.5, 0.6284], ["Ga", "1c", 0.5, 0.5, 0.5], ["Ge", "1d", 0, 0, 0.5], ["Ge", "2g", 0, 0.5, 0.8684]], "relaxed_in": "r²SCAN", "before_relaxation": {"source": "a calculated one from the Alexandria database", "space_group": "P-4m2", "cell": {"a": 4.493, "c": 10.98}, "sites": [["Sr", "2g", 0, 0.5, 0.2447], ["Au", "1a", 0, 0, 0], ["Au", "1b", 0.5, 0.5, 0], ["Au", "2g", 0, 0.5, 0.6322], ["Ga", "1c", 0.5, 0.5, 0.5], ["Ge", "1d", 0, 0, 0.5], ["Ge", "2g", 0, 0.5, 0.8675]]}}, "values": {"formation_energy_eV_per_atom": -0.55, "energy_above_hull_meV_per_atom": 1, "cohesive_energy_eV_per_atom": 3.73, "band_gap_eV": 0.0, "states_at_fermi_level_per_eV_per_atom": 0.38, "unenhanced_sommerfeld_coefficient_mJ_per_K2_per_mol_of_atoms": 0.9, "density_g_per_cm3": 9.71, "volume_Å3_per_atom": 21.39, "magnetic_order": "none", "formation_energy_with_spin_orbit_eV_per_atom": -0.568, "band_gap_with_spin_orbit_eV": 0.0, "states_at_fermi_level_with_spin_orbit_per_eV_per_atom": 0.38, "dimensions_of_bonding": 3, "is_polar": false, "nearest_neighbours_Å": {"Au–Ge": 2.55, "Au–Ga": 2.63, "Sr–Ge": 3.39}, "neighbours": {"Sr": "6 Ge (4 at 3.39 and 2 at 3.52 Å), 8 Au at 3.44 Å and 2 Ga at 3.52 Å [1 more Ge at 4.01 Å]", "Au1 and Au2": "4 Ge at 2.64 Å, 4 Au at 3.17 Å and 4 Sr at 3.44 Å", "Au3": "3 Ge (1 at 2.55 and 2 at 2.63 Å), 2 Ga at 2.63 Å and 4 Sr at 3.44 Å", "Ga": "4 Au at 2.63 Å, 4 Ge at 3.17 Å and 4 Sr at 3.52 Å", "Ge1": "4 Au at 2.63 Å, 4 Ga at 3.17 Å and 4 Sr at 3.52 Å [distorted cuboctahedron]", "Ge2": "5 Au (1 at 2.55 and 4 at 2.64 Å) and 4 Sr at 3.39 Å [1 more Sr at 4.01 Å]"}, "lowest_mixture_of_other_formulas": [{"formula": "SrAu2Ge2", "space_group": "I4/mmm", "share_of_atoms": 0.5, "formation_energy_eV_per_atom": -0.514, "structure_is_from": "the Materials Project"}, {"formula": "SrAu2GaGe", "space_group": "P4/nmm", "share_of_atoms": 0.5, "formation_energy_eV_per_atom": -0.587, "structure_is_from": "OQMD"}], "energy_above_that_mixture_meV_per_atom": 1}, "notes_on_the_results": {"notes": ["No lower state came from starting with parallel or opposed spins."]}, "run_times": {"relaxation_and_ground_state": ["The learned potential PET-MAD, first guess at the structure, which DFT may not use (10 atoms): 12 s on 4 vCPUs (AMD EPYC).", "Our DFT code, r²SCAN single point, 10 runs: from 14 s (10 atoms, 144 k-points, light settings) to 58 s (20 atoms, 72 k-points, spin-polarised, light settings) on 4 vCPUs (AMD EPYC), summing to 5.1 min.", "Our DFT code, r²SCAN single point (20 atoms, 72 k-points, spin-polarised, light settings): 21 s on 16 vCPUs (AMD EPYC).", "Our DFT code, r²SCAN relaxation, 2 runs (10 atoms, 4 steps): 10 s (196 k-points) and 16 s (384 k-points) on 16 vCPUs (AMD EPYC).", "Our DFT code, r²SCAN single point with band energies (10 atoms, 216 k-points, bands at 121 k-points): 17 s on 16 vCPUs (AMD EPYC).", "Our DFT code, r²SCAN single point with density of states (10 atoms, 147 k-points, 1,176-point k-mesh for the density of states): 14 s on 16 vCPUs (AMD EPYC).", "Our DFT code, r²SCAN+SOC single point with density of states (10 atoms, 147 k-points, 1,176-point k-mesh for the density of states): 54 s on 16 vCPUs (AMD EPYC).", "Together these used 56 vCPU-minutes."]}}